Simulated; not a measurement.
{"formula": "CdAlSbTe", "space_group": "R3m", "property": "self-trapping of a carrier as a small polaron", "of": {"carrier": "electron"}, "method": {"name": "r²SCAN+rVV10 supercell at one k-point, searched from several distortions in PBEsol, with the carrier's self-interaction avoided by taking its energy from an orbital of the distorted, neutral cell and its forces from a run with a twentieth of it", "program": "VASP 6.6.1, with our DFT code for the permittivities", "known_error": "In 34 cases in oxides and halides, of which only three were free holes, it agreed with measurement on whether a carrier traps itself."}, "notes": ["A starting distortion around a single atom was calculated for Al and Cd, and for no other element.", "The values leave out spin–orbit coupling.", "The remaining notes are on the crystal's structure and ground state.", "The gap in r²SCAN+rVV10 is typically 20 to 30% too narrow, by our tests.", "With spin–orbit coupling a gap in r²SCAN+rVV10 is usually too narrow, so it needn't be nearer the real one than the gap without."], "values": {"trapping_energy_eV": 0.0}, "structure": {"cell": {"a": 4.44, "c": 22.177}, "sites": [["Cd", "3a", 0, 0, 0], ["Al", "3a", 0, 0, 0.4946], ["Sb", "3a", 0, 0, 0.1249], ["Te", "3a", 0, 0, 0.614]], "relaxed_in": "r²SCAN+rVV10", "starting_structure": "a calculated one from the Materials Project"}, "ground_state": {"method": "r²SCAN+rVV10", "program": "our DFT code", "energy_above_hull_meV_per_atom": 15, "magnetic_order": "none"}, "notes_on_the_results": {"notes": ["The supercell has 48 atoms, and its images lie 11.8 Å apart. In that cell, at one mean-value k-point, away from Γ, VASP relaxed two starting distortions with PBEsol, in which none bound the electron, and then the likeliest of them with r²SCAN+rVV10. In r²SCAN+rVV10, at that k-point, the undistorted cell's lowest empty orbital is 43% on Sb, 43% on Al and 8% on Te, counting only what lies within spheres about the atoms, which would miss much of it if it is s-like.", "No self-trapped electron was found. From the likeliest starting structure it spread too far to count as localised in both functionals, even when the forces that it exerts on the atoms were artificially increased. So the trapping energy is given as 0. A large polaron, wider than the cell, isn't ruled out."]}, "run_times": {"this_property": ["Our DFT code, r²SCAN single point, 2 runs (4 atoms): 2 s (75 k-points) and 7 s (338 k-points) on 4 vCPUs.", "Our DFT code, r²SCAN single point with band energies, 2 runs (4 atoms, 75 k-points): 3 s (bands at 3 k-points) and 6 s (bands at 68 k-points) on 4 vCPUs (AMD EPYC).", "Our DFT code, r²SCAN DFPT Γ-point phonons, permittivity and Born charges with their ground state (4 atoms, 108 k-points, 432-point k-mesh for the density and further k-points of its own for the field's response): 3.5 min on 4 vCPUs (Intel Xeon)."]}}